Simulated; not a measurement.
{"formula": "NiCu5Zn", "space_group": "Cm", "property": "optical response and colour of a metal", "method": {"name": "r²SCAN", "program": "dft", "known_error": "In our tests on 21 metals, its reflectance near 633 nm missed the measured one by 4 percentage points in the median, but by 19 to 28 in copper, TiN and AuAl₂, and in an earlier test by 38 in VN."}, "notes": ["The spectrum is that of independent particles, without local fields or spin–orbit coupling. The free electrons' damping isn't calculated, but taken as 0.1 eV. The transitions between bands are smeared by 0.1 eV, and their lifetimes, which would smooth peaks and dips, are left out.", "A reflectance is a flat surface's at normal incidence, and the colour is that of its mirror reflection in daylight. They and ε are means over polarisations. The film is free-standing and has that mean ε, and the sunlight is AM1.5G. The sphere is far smaller than the wavelength, and a value for a range is a mean over photon energy.", "r²SCAN puts the filled d bands of Cu too high, so any transitions from them begin too low, in a true metal by some tenths of an eV.", "The lowest plasmon is taken as the first energy at which ε₁ rises through zero with an ε₂ under 2, or under 5 if that zero is sharp. The strongest peak of energy loss can lie far higher. Over 8 eV ε₁ often grazes zero, so the plasmon can be many eV wide, and another zero could have counted. Its energy hasn't been tested against measurement."], "structure": {"cell": {"a": 7.978, "b": 3.617, "c": 5.64, "beta": 98.17}, "sites": [["Ni", "2a", 0, 0, 0], ["Cu", "2a", 0.1426, 0, 0.4244], ["Cu", "2a", 0.2848, 0, 0.861], ["Cu", "2a", 0.4306, 0, 0.2797], ["Cu", "2a", 0.5716, 0, 0.7192], ["Cu", "2a", 0.7144, 0, 0.1417], ["Zn", "2a", 0.8589, 0, 0.5747]], "relaxed_in": "r²SCAN", "starting_structure": "a calculated one from the Alexandria database"}, "values": {"unscreened_plasma_energy_of_free_electrons_eV": 7.35, "least_unscreened_plasma_energy_over_polarisations_eV": 7.26, "polarisation_of_plasmon_and_onset": "none, as they are those of the mean ε", "lowest_plasmon_eV": 10.71, "interband_onset_eV": null, "reflectance_percent": {"450 nm": 61, "550 nm": 66, "633 nm": 68, "650 nm": 69}, "permittivity_at_633_nm": {"ε1": -12, "ε2": 16}, "interband_ε2": {"0.5 eV": 36, "0.75 eV": 15, "1 eV": 14, "1.25 eV": 16, "1.5 eV": 16, "2 eV": 15, "3 eV": 7.7, "5 eV": 7.5}, "plasmonic_quality_−ε1/ε2_at_633_nm": 0.77, "colour_CIELAB": {"L*": 85, "a*": 0, "b*": 4, "C*": 4}, "sunlight_absorbed_by_an_opaque_piece_percent": 27, "daylight_through_a_10_nm_film_percent": 28, "width_of_hyperbolic_range_eV": 0.0, "absorption_of_a_small_sphere_in_water_um2_per_um3": {"400 to 700 nm": 21, "700 to 1350 nm": 4.1}, "mean_interband_ε2_from_800_to_2500_nm": 17}, "ground_state": {"method": "r²SCAN", "program": "dft", "energy_above_hull_meV_per_atom": 40, "magnetic_order": "none"}, "notes_on_the_results": {"notes": ["The free electrons' plasma energy is 7.35 eV (7.4 perpendicular to the bc plane, 7.4 along c and 7.3 along b). The mean ε₁ first rises through zero at 4.58 eV, but with an ε₂ of 5.9 that is too damped to count as a plasmon. The lowest zero that is sharp, or has little loss, is the plasmon at 10.71 eV.", "Up to 8 eV, the mean ε₂ of the transitions between bands has a local peak of 7.5 at 5.0 eV. It is already over 1 at 0.3 eV, the lowest energy that is looked at, so no onset is given. A clear window, in which it stays under 1 just above the plasmon, is looked for only where the plasmon lies under 5 eV.", "At 633 nm, depending on the polarisation, the reflectance runs from 67 to 70%, a contrast of 2 points by the unrounded values.", "Between 0.5 and 5 eV, a small sphere of it in water absorbs with its most prominent peak at 4.40 eV, where its cross-section for each volume is 66 μm² per μm³ and ε is −1.0 + 5.9i for the polarisation that absorbs most. The sphere's plasmon needs ε₁ near −3.5 and a small ε₂.", "From 4.52 eV to 4.65 eV, ε₁ is negative for one polarisation and positive for another, and that is the widest of several such stretches. But to count as hyperbolic it has to be larger in size than ε₂ in both, and no such range is 0.05 eV wide. Within that stretch it comes nearest at 4.56 eV, where ε is −0.37 + 6.0i perpendicular to the bc plane and 0.32 + 5.7i along b."]}, "run_times": {"this_property": ["r²SCAN single point with independent-particle optics (7 atoms, 768 k-points, 192-point k-mesh for the optics, 97 bands, k·p interpolation between the k-points): 2.1 min on 4 vCPUs (AMD EPYC)."]}}